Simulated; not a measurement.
{"subject": "Diffusion of Sn along the coincidence interface of Cu(111) with Al-terminated wurtzite AlN(0001)", "series": ["Solutes and the host's own atoms diffusing along the coincidence interface of Cu(111) with Al-terminated wurtzite AlN(0001), in which the moving element changes", "Diffusion of Sn along interfaces of Cu (fcc), in which the liner or cap changes"], "method": "Plane-wave PAW r²SCAN, at a cutoff of 510 eV, with no spin–orbit coupling, zero-point energy, tunnelling or entropy. The periodic cell has 163 sites and one defect, 9.1 Å from its images. Its size is fixed, as are the atoms at its second interface, 14.5 Å away through the Cu and 10.3 Å on the other side. The perfect crystal's cell has 108 sites, and meshes that are about as dense. A learned potential proposed the defect's forms and the hops between them, some of several atoms at once, from 4.5 Å into the Cu, where heights are negative, to 1.0 Å beyond the interface. The guest wasn't tried on the sites of the AlN or inside that, where it may lie lower. An optimiser of ours then relaxed on r²SCAN's forces the forms that might be lowest, and the forms and saddles of the lowest routes, aiming at 0.03 eV/Å, on 6 k-points and with a Gaussian smearing of 0.25 eV. Those runs had no spin. Hops in which atoms pass from site to site in a ring round the cell were left out. Each relaxed hop was traced from end to end, in steps that move no atom by more than about 1 Å, so a short one may have no points but its ends and its top. No frequencies were calculated. Each energy is a single point on 34 k-points, with a search for lower electronic states, extrapolated from a smearing of 0.15 eV. There the program solves a few k-points and interpolates to the rest, and the search's trials take a coarser mesh. The other methods are such single points on r²SCAN's deciding structures, on 34 k-points, scaled to their own volume of Cu: PBEsol (480 eV, lengths × 0.9964) and RPBE (480 eV, lengths × 1.0269). Lengths, charges and moments are r²SCAN's. A route is a chain of hops that carries Sn on without end, at least partly along the named direction, and its migration barrier is its highest point over that defect's lowest form. A guest and its vacancy or extra atom travel together, within about half the cell's width, so routes on which they part are left out. Each activation energy counts from the lowest state in its own cell, so where the interface binds the mover it can have a higher one than the crystal and still carry more. An activation energy adds the cost of forming that defect from the lowest state of Sn in the same cell, with the host's atoms taken from or given to the perfect crystal.", "known_errors": "In random cases without a gap, a second search, twice as hard and on another potential, changed the easiest direction's value by 0.03 eV on average (2% of the mean value), and by over 0.1 eV in 4 of 32, and the other direction's by 0.02 eV on average (1% of the mean value), and by over 0.1 eV in 3 of 32. In tests, mostly of metals' grain boundaries, a new search in a cell of about twice the area changed the easiest direction's value by 0.15 eV on average (8% of the mean value), and by over 0.1 eV in 7 of 12, and the other direction's by 0.13 eV on average (6% of the mean value), and by over 0.1 eV in 3 of 11. One ordered boundary or interface at 0 K isn't a real one, which is more disordered and has many routes.", "lab_check": "This sort missed its lab check, of activation energies along wires' interfaces. Differences between liners or caps were off by 0.39 eV, or 128% of their measured size. Real liners and caps are often amorphous, and ours are crystals.", "clean_interface": {"method": "r²SCAN", "surface_cells_of_wire_and_partner": [13, 9], "angle_between_their_shortest_lattice_vectors_deg": 13.9, "wire_strain_percent": 0, "partner_principal_strains_percent": [-2.2, -2.2], "wire_thickness_A": 14.5, "partner_thickness_A": 10.4, "wire_atoms_in_a_full_layer": 13, "wire_atoms_added_at_the_interface": 0, "wires_outer_layers": [{"atoms": 13, "spacing_from_the_partners_first_layer_A": 2.35}], "pairs_across_the_interface": {"Cu-Al": {"shortest_A": 2.49, "within_3.04_A": {"pairs_per_nm2": 26.4, "mean_A": 2.69}}, "Cu-N": {"shortest_A": 2.97}}, "work_of_separation_J_m2": 3.15, "work_of_parting_one_layer_within_the_wire_J_m2": 2.78, "found_by": "learned potentials' searches over translations and the number of the wire's atoms, with the lowest forms relaxed in r²SCAN. The orientation and termination were chosen, and the interface was kept sharp."}, "in_the_perfect_crystal": [{"defect": "Sn on a site", "searched": {"PET-MAD": {"starts": 5, "forms": 1}, "r²SCAN": {"forms": 1}}, "forms": [{"form": "A", "Sn": {"neighbours_A": {"Cu": [2.61, 2.61, 2.61, 2.61, 2.62, 2.62, 2.62, 2.62, 2.62, 2.62, 2.62, 2.62]}, "next_atom_beyond_those_A": 3.59, "Voronoi_volume_A3": 12.7, "from_the_nearest_Cu_site_A": 0.0, "Bader_charge_e": 0.35}, "over_the_lowest_form_eV": {"r²SCAN": 0.0}}], "lowest_form_over_the_lowest_state_of_Sn_here_eV": {"r²SCAN": 0.0, "PBEsol": 0.0, "RPBE": 0.0}}, {"defect": "Sn in place of Cu, with one Cu vacancy", "searched": {"PET-MAD": {"starts": 20, "forms": 6, "paths": 10}, "r²SCAN": {"forms": 2, "paths": 2, "further_tops_looked_at": 1}}, "forms": [{"form": "A", "Sn": {"neighbours_A": {"Cu": [2.56, 2.56, 2.56, 2.56, 2.61, 2.61, 2.68, 2.68, 2.68, 2.68, 2.74]}, "next_atom_beyond_those_A": 3.41, "Voronoi_volume_A3": 14.0, "from_the_nearest_Cu_site_A": 0.2, "Bader_charge_e": 0.36}, "emptiest_Cu_site_before_it_was_emptied": {"neighbours_A": {"Cu": [2.53, 2.53, 2.53, 2.53, 2.53, 2.53, 2.53, 2.53, 2.53, 2.53, 2.53, 2.53]}, "next_atom_beyond_those_A": 3.58, "Voronoi_volume_A3": 11.4}, "nearest_atom_to_that_site_now_A": 2.33, "Sn_to_that_A": 2.33, "over_the_lowest_form_eV": {"r²SCAN": 0.0}}, {"form": "B", "Sn": {"neighbours_A": {"Cu": [2.61, 2.61, 2.61, 2.61, 2.61, 2.62, 2.62, 2.62, 2.63, 2.63, 2.63, 2.63]}, "next_atom_beyond_those_A": 3.57, "Voronoi_volume_A3": 12.7, "from_the_nearest_Cu_site_A": 0.02, "Bader_charge_e": 0.35}, "emptiest_Cu_site_before_it_was_emptied": {"neighbours_A": {"Cu": [2.53, 2.53, 2.53, 2.53, 2.53, 2.53, 2.53, 2.53, 2.53, 2.53, 2.53, 2.53]}, "next_atom_beyond_those_A": 3.58, "Voronoi_volume_A3": 11.4}, "nearest_atom_to_that_site_now_A": 2.43, "Sn_to_that_A": 4.36, "over_the_lowest_form_eV": {"r²SCAN": 0.33}}], "lowest_form_over_the_lowest_state_of_Sn_here_eV": {"r²SCAN": 0.82, "PBEsol": 0.91, "RPBE": 0.72}, "main_hops": [{"hop": 1, "between_forms": ["A", "A"], "atoms_that_move_A": [["Sn", 2.13]], "Sn_at_the_top": {"neighbours_A": {"Cu": [2.45, 2.45, 2.45, 2.45, 2.79, 2.79, 2.79, 2.79]}, "next_atom_beyond_those_A": 3.32, "Voronoi_volume_A3": 15.6, "Bader_charge_e": 0.43}, "top_over_its_two_ends_eV": {"r²SCAN": [0.51, 0.51]}, "top_over_the_lowest_form_eV": {"r²SCAN": 0.51}}, {"hop": 2, "between_forms": ["A", "B"], "atoms_that_move_A": [["Cu", 2.42]], "Cu_at_the_top": {"neighbours_A": {"Cu": [2.33, 2.34, 2.35, 2.35]}, "next_atom_beyond_those_A": 2.73, "Voronoi_volume_A3": 14.5, "Bader_charge_e": 0.07}, "top_over_its_two_ends_eV": {"r²SCAN": [0.86, 0.52]}, "top_over_the_lowest_form_eV": {"r²SCAN": 0.86}}], "lowest_route_in_any_direction": {"hops_in_a_repeat": 7, "repeat_A": 2.53, "highest_hop": 2, "migration_barrier_eV": {"r²SCAN": 0.86, "PBEsol": 0.86, "RPBE": 0.73}}}, {"defect": "Sn as an interstitial, or on a site beside an interstitial Cu atom", "not_calculated": "The learned potential put this defect's forms, and any routes that it found, over 1 eV above another's."}], "at_the_interface": [{"defect": "Sn on a site", "searched": {"PET-MAD": {"starts": 26, "forms": 10}, "r²SCAN": {"forms": 5}}, "forms": [{"form": "A", "Sn": {"height_A": -1.21, "neighbours_A": {"Cu": [2.61, 2.61, 2.61, 2.62, 2.62, 2.62, 2.63, 2.63, 2.63], "Al": [2.68]}, "next_atom_beyond_those_A": 3.56, "Voronoi_volume_A3": 14.3, "from_the_nearest_Cu_site_A": 0.08}, "over_the_lowest_form_eV": {"r²SCAN": 0.0}}, {"form": "B", "Sn": {"height_A": -1.19, "neighbours_A": {"Cu": [2.59, 2.6, 2.62, 2.63, 2.63, 2.63, 2.63, 2.64, 2.64], "Al": [2.73]}, "next_atom_beyond_those_A": 3.27, "Voronoi_volume_A3": 14.3, "from_the_nearest_Cu_site_A": 0.04, "Bader_charge_e": -0.13}, "over_the_lowest_form_eV": {"r²SCAN": 0.05}}, {"form": "C", "Sn": {"height_A": -1.19, "neighbours_A": {"Cu": [2.6, 2.6, 2.6, 2.62, 2.62, 2.62, 2.63, 2.64, 2.65], "Al": [2.72]}, "next_atom_beyond_those_A": 3.25, "Voronoi_volume_A3": 14.2, "from_the_nearest_Cu_site_A": 0.09, "Bader_charge_e": -0.11}, "over_the_lowest_form_eV": {"r²SCAN": 0.08}}], "lowest_form_over_the_lowest_state_of_Sn_here_eV": {"r²SCAN": 0.0, "PBEsol": 0.0, "RPBE": 0.0}}, {"defect": "Sn in place of Cu, with one Cu vacancy", "searched": {"PET-MAD": {"starts": 240, "forms": 212, "paths": 655}, "r²SCAN": {"forms": 42, "paths": 20, "further_tops_looked_at": 38}}, "forms": [{"form": "A", "Sn": {"height_A": -1.37, "neighbours_A": {"Cu": [2.55, 2.56, 2.56, 2.59, 2.61, 2.63, 2.68, 2.69], "Al": [2.84]}, "next_atom_beyond_those_A": 3.32, "Voronoi_volume_A3": 15.4, "from_the_nearest_Cu_site_A": 0.24}, "emptiest_Cu_site_before_it_was_emptied": {"height_A": -3.26, "neighbours_A": {"Cu": [2.51, 2.52, 2.52, 2.52, 2.52, 2.53, 2.53, 2.53, 2.54, 2.54, 2.54, 2.6]}, "next_atom_beyond_those_A": 3.52, "Voronoi_volume_A3": 11.5}, "nearest_atom_to_that_site_now_A": 2.29, "Sn_to_that_A": 2.29, "over_the_lowest_form_eV": {"r²SCAN": 0.0}}, {"form": "B", "Sn": {"height_A": -1.15, "neighbours_A": {"Cu": [2.58, 2.58, 2.59, 2.64, 2.66, 2.69, 2.7, 2.75], "Al": [2.85, 2.91]}, "next_atom_beyond_those_A": 3.28, "Voronoi_volume_A3": 15.7, "from_the_nearest_Cu_site_A": 0.16}, "emptiest_Cu_site_before_it_was_emptied": {"height_A": -1.2, "neighbours_A": {"Cu": [2.52, 2.52, 2.52, 2.52, 2.52, 2.52, 2.54, 2.55, 2.55], "Al": [2.54]}, "next_atom_beyond_those_A": 3.17, "Voronoi_volume_A3": 12.6}, "nearest_atom_to_that_site_now_A": 2.39, "Sn_to_that_A": 2.39, "over_the_lowest_form_eV": {"r²SCAN": 0.03}}, {"form": "C", "Sn": {"height_A": -1.19, "neighbours_A": {"Cu": [2.58, 2.59, 2.61, 2.64, 2.64, 2.65, 2.65, 2.7], "Al": [2.68]}, "next_atom_beyond_those_A": 3.27, "Voronoi_volume_A3": 15.9, "from_the_nearest_Cu_site_A": 0.15, "Bader_charge_e": -0.12}, "emptiest_Cu_site_before_it_was_emptied": {"height_A": -1.14, "neighbours_A": {"Cu": [2.51, 2.52, 2.54, 2.54, 2.54, 2.55, 2.56, 2.58, 2.58], "Al": [2.72, 2.85]}, "next_atom_beyond_those_A": 3.21, "Voronoi_volume_A3": 12.8}, "nearest_atom_to_that_site_now_A": 2.4, "Sn_to_that_A": 2.4, "over_the_lowest_form_eV": {"r²SCAN": 0.03}}, {"form": "D", "Sn": {"height_A": -1.2, "neighbours_A": {"Cu": [2.55, 2.58, 2.6, 2.61, 2.66, 2.67, 2.69, 2.72], "Al": [2.69]}, "next_atom_beyond_those_A": 3.25, "Voronoi_volume_A3": 16.0, "from_the_nearest_Cu_site_A": 0.16, "Bader_charge_e": -0.12}, "emptiest_Cu_site_before_it_was_emptied": {"height_A": -1.22, "neighbours_A": {"Cu": [2.52, 2.52, 2.52, 2.52, 2.52, 2.52, 2.53, 2.54, 2.55], "Al": [2.55]}, "next_atom_beyond_those_A": 3.25, "Voronoi_volume_A3": 12.7}, "nearest_atom_to_that_site_now_A": 2.37, "Sn_to_that_A": 2.37, "over_the_lowest_form_eV": {"r²SCAN": 0.04}}, {"form": "E", "Sn": {"height_A": -1.15, "neighbours_A": {"Cu": [2.55, 2.57, 2.58, 2.64, 2.69, 2.71, 2.73, 2.77], "Al": [2.9, 2.94, 3.11]}, "next_atom_beyond_those_A": 3.36, "Voronoi_volume_A3": 16.0, "from_the_nearest_Cu_site_A": 0.25, "Bader_charge_e": -0.11}, "emptiest_Cu_site_before_it_was_emptied": {"height_A": -1.1, "neighbours_A": {"Cu": [2.51, 2.52, 2.54, 2.55, 2.55, 2.55, 2.57, 2.59, 2.6], "Al": [2.71, 2.82, 3.17], "N": [2.97]}, "next_atom_beyond_those_A": 3.63, "Voronoi_volume_A3": 12.8}, "nearest_atom_to_that_site_now_A": 2.26, "Sn_to_that_A": 2.26, "over_the_lowest_form_eV": {"r²SCAN": 0.05}}, {"form": "F", "Sn": {"height_A": -1.17, "neighbours_A": {"Cu": [2.54, 2.55, 2.55, 2.65, 2.69, 2.7, 2.73, 2.78], "Al": [2.76]}, "next_atom_beyond_those_A": 3.1, "Voronoi_volume_A3": 15.8, "from_the_nearest_Cu_site_A": 0.22, "Bader_charge_e": -0.22}, "emptiest_Cu_site_before_it_was_emptied": {"height_A": -1.22, "neighbours_A": {"Cu": [2.52, 2.52, 2.52, 2.52, 2.52, 2.52, 2.53, 2.54, 2.55], "Al": [2.55]}, "next_atom_beyond_those_A": 3.25, "Voronoi_volume_A3": 12.7}, "nearest_atom_to_that_site_now_A": 2.3, "Sn_to_that_A": 2.3, "over_the_lowest_form_eV": {"r²SCAN": 0.09}}, {"form": "G", "Sn": {"height_A": -1.17, "neighbours_A": {"Cu": [2.61, 2.62, 2.62, 2.63, 2.63, 2.64, 2.64, 2.65, 2.73], "Al": [2.84, 3.01, 3.24]}, "next_atom_beyond_those_A": 3.32, "Voronoi_volume_A3": 14.3, "from_the_nearest_Cu_site_A": 0.08, "Bader_charge_e": -0.15}, "emptiest_Cu_site_before_it_was_emptied": {"height_A": -1.1, "neighbours_A": {"Cu": [2.51, 2.52, 2.54, 2.55, 2.55, 2.55, 2.57, 2.59, 2.6], "Al": [2.71, 2.82, 3.17], "N": [2.97]}, "next_atom_beyond_those_A": 3.63, "Voronoi_volume_A3": 12.8}, "nearest_atom_to_that_site_now_A": 2.24, "Sn_to_that_A": 4.44, "over_the_lowest_form_eV": {"r²SCAN": 0.47}}], "lowest_form_over_the_lowest_state_of_Sn_here_eV": {"r²SCAN": 0.86, "PBEsol": 0.92, "RPBE": 0.8}, "main_hops": [{"hop": 1, "between_forms": ["B", "C"], "atoms_that_move_A": [["Sn", 2.24]], "Sn_at_the_top": {"height_A": -1.24, "neighbours_A": {"Cu": [2.44, 2.44, 2.47, 2.76, 2.78], "Al": [2.68]}, "next_atom_beyond_those_A": 3.25, "Voronoi_volume_A3": 17.6, "Bader_charge_e": -0.04}, "top_over_its_two_ends_eV": {"r²SCAN": [0.56, 0.55]}, "top_over_the_lowest_form_eV": {"r²SCAN": 0.58}}, {"hop": 2, "between_forms": ["one that isn't listed", "one that isn't listed"], "atoms_that_move_A": [["Cu", 2.39]], "Cu_at_the_top": {"height_A": -3.19, "neighbours_A": {"Cu": [2.33, 2.34, 2.37, 2.43, 2.65, 2.74, 2.76, 2.76]}, "next_atom_beyond_those_A": 3.05, "Voronoi_volume_A3": 14.6, "Bader_charge_e": 0.06}, "top_over_the_lowest_form_eV": {"r²SCAN": 0.82}}, {"hop": 3, "between_forms": ["one that isn't listed", "one that isn't listed"], "atoms_that_move_A": [["Cu", 2.46]], "Cu_at_the_top": {"height_A": -3.39, "neighbours_A": {"Cu": [2.32, 2.32, 2.37, 2.4, 2.56, 2.65, 2.76], "Sn": [2.71]}, "next_atom_beyond_those_A": 3.16, "Voronoi_volume_A3": 14.3, "Bader_charge_e": 0.03}, "top_over_the_lowest_form_eV": {"r²SCAN": 0.83}}, {"hop": 4, "between_forms": ["G", "E"], "atoms_that_move_A": [["Cu", 2.51]], "Cu_at_the_top": {"height_A": -1.2, "neighbours_A": {"Cu": [2.33, 2.34, 2.37, 2.73, 2.74], "Al": [2.53]}, "next_atom_beyond_those_A": 3.02, "Voronoi_volume_A3": 16.1, "Bader_charge_e": -0.34}, "top_over_its_two_ends_eV": {"r²SCAN": [0.36, 0.78]}, "top_over_the_lowest_form_eV": {"r²SCAN": 0.83}}, {"hop": 5, "between_forms": ["one that isn't listed", "one that isn't listed"], "atoms_that_move_A": [["Cu", 2.45]], "Cu_at_the_top": {"height_A": -1.13, "neighbours_A": {"Cu": [2.32, 2.35, 2.41]}, "next_atom_beyond_those_A": 2.65, "Voronoi_volume_A3": 15.8}, "top_over_the_lowest_form_eV": {"r²SCAN": 0.83}}], "lowest_route_along_[-101]": {"hops_in_a_repeat": 22, "repeat_A": {"[-101]": 6.32, "[1-21]": 6.56}, "highest_hop": 5, "migration_barrier_eV": {"r²SCAN": 0.83, "PBEsol": 0.81, "RPBE": 0.7}}, "lowest_route_along_[1-21]": {"hops_in_a_repeat": 22, "repeat_A": {"[-101]": 6.32, "[1-21]": 6.56}, "highest_hop": 5, "migration_barrier_eV": {"r²SCAN": 0.83, "PBEsol": 0.81, "RPBE": 0.7}}}, {"defect": "Sn as an interstitial, or on a site beside an interstitial Cu atom", "not_calculated": "The learned potential put this defect's forms, and any routes that it found, over 1 eV above another's."}], "result": {"in the perfect crystal": {"carried_in_r²SCAN_by": "Sn in place of Cu, with one Cu vacancy", "activation_energy_eV": {"r²SCAN": 1.68, "PBEsol": 1.78, "RPBE": 1.46}}, "along [-101]": {"carried_in_r²SCAN_by": "Sn in place of Cu, with one Cu vacancy", "activation_energy_eV": {"r²SCAN": 1.69, "PBEsol": 1.73, "RPBE": 1.49}}, "along [1-21]": {"carried_in_r²SCAN_by": "Sn in place of Cu, with one Cu vacancy", "activation_energy_eV": {"r²SCAN": 1.69, "PBEsol": 1.73, "RPBE": 1.49}}, "segregation_energy_eV_negative_if_bound": {"r²SCAN": -0.39, "PBEsol": -0.28, "RPBE": -0.37}, "easiest_top_over_the_lowest_state_in_the_perfect_crystal_eV": {"r²SCAN": 1.31, "PBEsol": 1.45, "RPBE": 1.12}, "easiest_direction_less_the_perfect_crystal_eV": {"r²SCAN": 0.02, "PBEsol": -0.05, "RPBE": 0.04}, "agreement": "In r²SCAN, PBEsol and RPBE the difference is within 0.05 eV of zero.", "with_the_segregation_energy_counted": {"about": "That difference plus the segregation energy is the change in the activation energy of the flux of Sn, while it's dilute and in equilibrium with the perfect crystal. A strongly bound one soon fills its sites, and then gains less.", "easiest_direction_less_the_perfect_crystal_eV": {"r²SCAN": -0.37, "PBEsol": -0.33, "RPBE": -0.33}, "agreement": "The methods agree on the sign. In r²SCAN, PBEsol and RPBE that flux has a lower activation energy along the interface. They span 0.04 eV, or 11% of the largest."}, "log10_rates": {"about": "The common logarithm of (kT/h) exp(−E/kT), per second, with that activation energy as E. The prefactor is assumed, and entropies and correlation are left out, so it may be off by a few powers of ten.", "at_100_C": {"easiest direction": {"r²SCAN": -9.9, "PBEsol": -10.5, "RPBE": -7.2, "spread": 3.3}, "perfect crystal": {"r²SCAN": -9.8, "PBEsol": -11.2, "RPBE": -6.8, "spread": 4.4}}, "at_400_C": {"easiest direction": {"r²SCAN": 0.5, "PBEsol": 0.2, "RPBE": 2.0, "spread": 1.8}, "perfect crystal": {"r²SCAN": 0.6, "PBEsol": -0.2, "RPBE": 2.2, "spread": 2.4}}}}, "structures": {"of": "Sn in place of Cu, with one Cu vacancy, at the interface, relaxed in r²SCAN", "cell_A": [[8.849, 2.1896, 0.0], [-6.3207, 6.5687, 0.0], [0.0, 0.0, 24.834]], "interface_at_z_A": 12.42, "symbols": "Al Al Al Al Al Al Al Al Al N N N N N N N N N Cu Cu Cu Cu Cu Cu Cu Cu Cu Cu Cu Cu Cu Al Al Al Al Al Al Al Al Al N N N N N N N N N Al Al Al Al Al Al Al Al Al N N N N N N N N N Al Al Al Al Al Al Al Al Al N N N N N N N N N Cu Cu Cu Cu Cu Cu Cu Cu Cu Cu Cu Cu Cu Cu Cu Cu Cu Cu Cu Cu Cu Cu Cu Cu Cu Cu Cu Cu Cu Cu Cu Cu Cu Cu Cu Cu Cu Cu Cu Cu Cu Cu Cu Cu Cu Cu Cu Cu Cu Cu Cu Cu Cu Cu Cu Cu Cu Cu Cu Cu Cu Cu Cu Cu Cu Cu Cu Cu Cu Cu Cu Cu Cu Cu Cu Cu Sn", "lowest_form_A": [[5.48, 3.16, 21.19], [3.37, 5.35, 21.19], [2.53, 2.42, 21.19], [1.27, 7.54, 21.16], [0.42, 4.62, 21.19], [-0.42, 1.7, 21.16], [-1.68, 6.8, 21.19], [-2.52, 3.89, 21.19], [-4.64, 6.07, 21.16], [-0.42, 8.02, 21.77], [3.8, 3.64, 21.85], [-3.37, 7.29, 21.77], [1.68, 5.84, 21.77], [0.85, 2.91, 21.77], [2.53, 8.75, 21.7], [-1.26, 5.1, 21.88], [-2.1, 2.18, 21.77], [4.64, 6.56, 21.77], [5.02, 4.36, 23.67], [3.93, 6.62, 23.66], [2.53, 8.75, 23.65], [-1.42, 2.16, 23.68], [-2.51, 4.45, 23.75], [-3.72, 6.71, 23.68], [1.15, 2.27, 23.66], [-0.07, 4.35, 23.75], [-1.2, 6.51, 23.75], [3.81, 2.22, 23.67], [2.56, 4.34, 23.67], [1.36, 6.43, 23.68], [6.31, 2.04, 23.66], [-0.42, 8.03, 13.64], [3.8, 3.65, 13.57], [2.97, 0.74, 13.58], [1.71, 5.82, 13.7], [0.84, 2.92, 13.58], [2.55, 8.78, 13.61], [-1.27, 5.09, 13.61], [6.73, 4.38, 13.59], [-4.2, 4.38, 13.59], [5.48, 3.16, 14.26], [3.4, 5.35, 14.27], [2.53, 2.44, 14.24], [1.28, 7.54, 14.24], [0.42, 4.62, 14.26], [-0.43, 1.71, 14.25], [-1.68, 6.8, 14.26], [-2.53, 3.88, 14.26], [-4.62, 6.08, 14.25], [5.48, 3.16, 16.16], [3.39, 5.35, 16.17], [2.53, 2.43, 16.15], [1.27, 7.54, 16.16], [0.42, 4.61, 16.17], [-0.42, 1.7, 16.15], [-1.68, 6.8, 16.16], [-2.53, 3.89, 16.16], [-4.62, 6.08, 16.15], [-0.42, 8.02, 16.77], [3.8, 3.64, 16.77], [-3.36, 7.3, 16.77], [1.69, 5.83, 16.76], [0.85, 2.91, 16.77], [2.54, 8.76, 16.76], [-1.26, 5.1, 16.77], [6.74, 4.38, 16.77], [4.64, 6.57, 16.77], [-0.42, 8.02, 18.67], [3.8, 3.64, 18.67], [-3.36, 7.29, 18.67], [1.69, 5.83, 18.67], [0.85, 2.91, 18.67], [2.54, 8.76, 18.66], [-1.26, 5.1, 18.67], [6.75, 4.38, 18.67], [4.64, 6.56, 18.67], [5.48, 3.16, 19.28], [3.37, 5.34, 19.28], [2.54, 2.43, 19.29], [1.27, 7.54, 19.26], [0.42, 4.62, 19.28], [-0.42, 1.7, 19.26], [-1.68, 6.8, 19.29], [-2.52, 3.89, 19.29], [-4.63, 6.08, 19.26], [6.31, 3.6, 0.88], [5.08, 5.82, 0.9], [-5.04, 5.85, 0.85], [-0.02, 1.45, 0.85], [-1.27, 3.62, 0.94], [-2.54, 5.86, 0.93], [2.5, 1.49, 0.88], [1.27, 3.66, 0.9], [0.03, 5.83, 0.94], [5.04, 1.44, 0.9], [3.79, 3.64, 0.9], [2.58, 5.84, 0.88], [1.28, 8.0, 0.86], [7.58, 2.91, 2.95], [-2.53, 2.9, 2.97], [-3.8, 5.1, 2.96], [1.26, 0.72, 2.94], [0.0, 2.91, 2.96], [-1.26, 5.1, 2.98], [-2.53, 7.3, 2.98], [2.53, 2.91, 2.96], [1.27, 5.1, 2.96], [-0.0, 7.3, 2.97], [5.05, 2.91, 2.96], [3.8, 5.1, 2.95], [2.53, 7.29, 2.94], [-2.54, 4.38, 5.04], [-3.79, 6.55, 5.01], [1.26, 2.16, 5.01], [-0.0, 4.37, 5.03], [-1.26, 6.56, 5.04], [3.79, 2.18, 5.03], [2.53, 4.35, 5.01], [1.25, 6.56, 5.01], [6.31, 2.18, 5.02], [5.05, 4.37, 5.02], [3.79, 6.55, 5.0], [2.52, 8.75, 4.99], [-1.27, 2.19, 5.03], [-1.27, 3.66, 7.11], [-2.52, 5.84, 7.12], [2.54, 1.43, 7.08], [1.25, 3.6, 7.05], [-0.01, 5.84, 7.1], [5.07, 1.44, 7.13], [3.78, 3.63, 7.08], [2.52, 5.81, 7.04], [1.24, 8.01, 7.05], [6.3, 3.64, 7.08], [5.04, 5.83, 7.08], [-5.06, 5.82, 7.04], [-0.02, 1.43, 7.07], [-0.03, 2.88, 9.13], [-1.26, 5.12, 9.21], [-2.51, 7.29, 9.18], [2.52, 2.88, 9.13], [1.25, 5.01, 9.05], [5.02, 2.92, 9.14], [3.76, 5.09, 9.13], [2.54, 7.28, 9.02], [7.52, 2.88, 9.1], [-2.56, 2.91, 9.16], [-3.78, 5.1, 9.14], [1.25, 0.71, 9.09], [1.2, 2.16, 11.19], [-0.12, 4.27, 11.29], [-1.46, 6.59, 11.4], [3.72, 2.2, 11.27], [2.46, 4.32, 11.28], [6.2, 2.27, 11.22], [4.98, 4.4, 11.27], [3.77, 6.57, 11.18], [2.5, 8.8, 11.1], [-1.34, 2.16, 11.19], [-2.6, 4.37, 11.32], [-3.88, 6.57, 11.21], [1.08, 6.6, 11.04]], "top_of_the_easiest_route_A": [[5.48, 3.16, 21.19], [3.37, 5.35, 21.19], [2.53, 2.42, 21.19], [1.27, 7.54, 21.16], [0.42, 4.62, 21.19], [-0.42, 1.7, 21.16], [-1.68, 6.8, 21.19], [-2.52, 3.89, 21.19], [-4.64, 6.07, 21.16], [-0.42, 8.02, 21.77], [3.8, 3.64, 21.85], [-3.37, 7.29, 21.77], [1.68, 5.84, 21.77], [0.85, 2.91, 21.77], [2.53, 8.75, 21.7], [-1.26, 5.1, 21.88], [-2.1, 2.18, 21.77], [4.64, 6.56, 21.77], [5.02, 4.36, 23.67], [3.93, 6.62, 23.66], [2.53, 8.75, 23.65], [-1.42, 2.16, 23.68], [-2.51, 4.45, 23.75], [-3.72, 6.71, 23.68], [1.15, 2.27, 23.66], [-0.07, 4.35, 23.75], [-1.2, 6.51, 23.75], [3.81, 2.22, 23.67], [2.56, 4.34, 23.67], [1.36, 6.43, 23.68], [6.31, 2.04, 23.66], [-0.42, 8.03, 13.6], [3.8, 3.66, 13.56], [2.98, 0.75, 13.64], [1.69, 5.84, 13.56], [0.84, 2.92, 13.76], [2.53, 8.73, 13.63], [-1.26, 5.12, 13.59], [6.71, 4.39, 13.58], [-4.2, 4.42, 13.55], [5.47, 3.16, 14.26], [3.39, 5.38, 14.21], [2.55, 2.45, 14.28], [1.26, 7.54, 14.26], [0.42, 4.64, 14.27], [-0.45, 1.69, 14.25], [-1.67, 6.81, 14.28], [-2.53, 3.91, 14.24], [-4.62, 6.1, 14.27], [5.48, 3.17, 16.15], [3.38, 5.36, 16.13], [2.55, 2.44, 16.17], [1.26, 7.54, 16.16], [0.42, 4.63, 16.17], [-0.44, 1.69, 16.17], [-1.68, 6.82, 16.17], [-2.53, 3.9, 16.15], [-4.63, 6.08, 16.17], [-0.42, 8.04, 16.78], [3.8, 3.66, 16.77], [-3.36, 7.3, 16.78], [1.7, 5.84, 16.76], [0.84, 2.92, 16.75], [2.53, 8.76, 16.77], [-1.26, 5.11, 16.77], [6.74, 4.39, 16.77], [4.64, 6.57, 16.77], [-0.42, 8.03, 18.68], [3.8, 3.65, 18.66], [-3.36, 7.3, 18.68], [1.69, 5.84, 18.67], [0.85, 2.92, 18.67], [2.53, 8.76, 18.67], [-1.26, 5.11, 18.67], [6.74, 4.38, 18.67], [4.64, 6.56, 18.67], [5.48, 3.17, 19.29], [3.37, 5.35, 19.29], [2.54, 2.44, 19.28], [1.26, 7.54, 19.26], [0.42, 4.62, 19.28], [-0.42, 1.71, 19.26], [-1.68, 6.8, 19.29], [-2.52, 3.9, 19.29], [-4.63, 6.08, 19.26], [6.31, 3.59, 0.88], [5.08, 5.81, 0.9], [-5.04, 5.84, 0.85], [-0.02, 1.44, 0.85], [-1.27, 3.61, 0.93], [-2.54, 5.84, 0.94], [2.5, 1.48, 0.88], [1.27, 3.65, 0.9], [0.03, 5.82, 0.94], [5.04, 1.43, 0.9], [3.8, 3.63, 0.9], [2.58, 5.83, 0.88], [1.28, 7.99, 0.85], [7.59, 2.88, 2.94], [-2.53, 2.88, 2.97], [-3.79, 5.07, 2.96], [1.27, 0.7, 2.94], [0.01, 2.88, 2.96], [-1.26, 5.08, 2.98], [-2.53, 7.27, 2.97], [2.53, 2.89, 2.95], [1.28, 5.08, 2.97], [0.0, 7.27, 2.97], [5.06, 2.89, 2.96], [3.8, 5.08, 2.96], [2.53, 7.27, 2.94], [-2.53, 4.34, 5.03], [-3.79, 6.52, 5.02], [1.27, 2.14, 5.0], [0.0, 4.34, 5.02], [-1.26, 6.52, 5.04], [3.8, 2.15, 5.01], [2.54, 4.32, 5.01], [1.27, 6.52, 5.02], [6.32, 2.15, 5.01], [5.06, 4.34, 5.03], [3.79, 6.52, 5.01], [2.53, 8.71, 5.0], [-1.26, 2.15, 5.01], [-1.27, 3.61, 7.08], [-2.54, 5.78, 7.12], [2.54, 1.41, 7.06], [1.27, 3.59, 7.06], [-0.01, 5.78, 7.1], [5.06, 1.41, 7.08], [3.8, 3.59, 7.09], [2.52, 5.75, 7.06], [1.26, 7.97, 7.06], [6.34, 3.6, 7.08], [5.05, 5.79, 7.09], [-5.06, 5.76, 7.06], [0.01, 1.4, 7.05], [-0.02, 2.86, 9.09], [-1.28, 5.06, 9.21], [-2.49, 7.26, 9.14], [2.56, 2.86, 9.13], [1.25, 5.02, 9.14], [-0.0, 7.25, 9.13], [5.1, 2.88, 9.14], [3.79, 5.05, 9.16], [2.49, 7.19, 9.06], [7.63, 2.84, 9.14], [-2.55, 2.88, 9.12], [-3.84, 5.02, 9.24], [1.29, 0.58, 9.06], [0.0, 4.32, 11.31], [-1.15, 6.53, 11.32], [3.94, 2.18, 11.29], [2.58, 4.37, 11.25], [1.26, 6.45, 11.16], [6.44, 2.12, 11.19], [5.04, 4.36, 11.26], [3.23, 7.71, 11.29], [-1.4, 2.18, 11.14], [-2.54, 4.33, 11.33], [-3.51, 6.51, 11.24], [1.19, 1.91, 11.23]]}, "run_times": ["search for forms and paths on the learned potential PET-MAD, 20 runs (107 to 163 atoms): 3 to 6,841 s each on 8 vCPUs (AMD EPYC, Intel Xeon).", "search for forms and paths on the learned potential PET-MAD, 2 runs (162 to 164 atoms): 1,432 to 8,953 s each on 16 vCPUs (AMD EPYC, Intel Xeon).", "force constants on the learned potential PET-MAD, from which DFT's optimiser starts, 23 runs (162 to 163 atoms): 52 to 396 s each on 8 vCPUs (AMD EPYC, Intel Xeon).", "r²SCAN relaxations of forms, paths and saddles in the DFT code, 26 runs (162 to 163 atoms): 13 to 197 s each on one H100.", "r²SCAN single point, with a search for lower electronic states, in the DFT code, 17 runs (108 to 163 atoms): 38 to 56 s each on one H100.", "PBEsol stresses of the perfect crystal, for its lattice, in the DFT code (1 atoms): 4 s on 16 vCPUs (AMD EPYC).", "PBEsol single point, with a search for lower electronic states, in the DFT code, 10 runs (107 to 163 atoms): 24 to 41 s each on one H100.", "RPBE stresses of the perfect crystal, for its lattice, in the DFT code (1 atoms): 5 s on 16 vCPUs (AMD EPYC).", "RPBE single point, with a search for lower electronic states, in the DFT code, 10 runs (107 to 163 atoms): 24 to 37 s each on one H100.", "r²SCAN single point, with a search for lower electronic states, in the DFT code (163 atoms): 42 s on one H200.", "PBEsol single point, with a search for lower electronic states, in the DFT code (163 atoms): 27 s on one H200.", "RPBE single point, with a search for lower electronic states, in the DFT code (163 atoms): 27 s on one H200.", "r²SCAN relaxations of forms, paths and saddles in the DFT code, 5 runs (107 to 108 atoms): 200 to 435 s each on 8 vCPUs (AMD EPYC, AMD EPYC 9755).", "r²SCAN single point, with a search for lower electronic states, in the DFT code, 4 runs (107 atoms): 656 to 791 s each on 16 vCPUs (AMD EPYC, Intel Xeon, Intel Xeon 6975P-C)."]}